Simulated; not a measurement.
{"formula": "K4Ho3BiTe8", "space_group": "R-3m", "property": "band gap", "method": {"name": "HSE06, without phonons or spin–orbit coupling, but for the values that name the coupling", "program": "our DFT code", "known_error": "In our tests on 56 compounds of Tl, Pb or Bi, HSE06 without spin–orbit coupling missed the measured gap by 0.5 eV on average, and was usually too wide."}, "notes": ["Whether the gap is direct is left open, since the calculated cell is nearly 4 copies of a smaller one, whose bands it folds together.", "Real 4f levels can lie within the gap, and absorb light below it.", "In our tests on 16 gaps under 4 eV, HSE06 with the coupling was 0.2 eV narrower than measured on average, and it can be 1 eV narrower in an ionic crystal.", "The remaining notes are on the crystal's structure and ground state.", "Ho is calculated as trivalent, with its 4f electrons held in the core, so their moment and levels are left out. Its PAW file is pslibrary's, regenerated with an added f projector that was set by agreement with VASP.", "The ground state's values with spin–orbit coupling are our DFT code's without it, plus the changes that VASP finds in r²SCAN, since our DFT code can't add it with our PAW files that hold 4f electrons in the core."], "caution": "The crystal's structure or ground state is in some doubt; see the notes after the results.", "values": {"band_gap_eV": 2.34, "gap_type": null, "least_direct_gap_eV": null, "band_gap_with_spin_orbit_eV": 1.73}, "structure": {"cell": {"a": 8.937, "c": 24.293}, "sites": [["K", "3a", 0, 0, 0], ["K", "9e", 0.5, 0, 0], ["Ho", "9d", 0.5, 0, 0.5], ["Bi", "3b", 0, 0, 0.5], ["Te", "6c", 0, 0, 0.2366], ["Te", "18h", 0.164, 0.836, 0.0962]], "relaxed_in": "r²SCAN+rVV10", "starting_structure": "a calculated one from the Alexandria database"}, "ground_state": {"method": "r²SCAN+rVV10", "program": "our DFT code", "energy_above_hull_meV_per_atom": 3, "band_gap_eV": 1.97, "band_gap_with_spin_orbit_eV": 1.36, "magnetic_order_without_4f_moments": "none"}, "notes_on_the_results": {"notes": ["The gap with spin–orbit coupling is HSE06's, less the 0.61 eV that the coupling takes from the gap in VASP's r²SCAN on this structure. That is only an estimate, and may be too wide, since VASP's band edges weren't searched for. The coupling can't be added in our DFT code, since our PAW files with 4f electrons in the core are only scalar-relativistic.", "The remaining notes are on the crystal's structure and ground state.", "The ground state's band edges weren't searched for again with spin–orbit coupling, so its gap with that may be too wide."]}, "run_times": {"this_property": ["Our DFT code, HSE06 single point with band energies (16 atoms, 16 k-points, bands at 2 k-points): 6.0 min on 16 vCPUs (Intel Xeon)."]}}